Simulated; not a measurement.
{"formula": "Ca6N2Se3", "space_group": "R-3c", "property": "lattice thermal conductivity", "of": {"temperature_K": 600}, "method": {"name": "the phonons' Boltzmann equation with three-phonon, four-phonon and isotope scattering, and wave-like tunnelling between branches, on forces from r²SCAN", "program": "The DFT code, phono3py 4.13 and FourPhonon 1.3, with our own scripts for the force constants", "known_error": "In our test of r²SCAN near 300 K on 7 crystals with such strongly damped phonons, it was typically a factor of 1.4 from the measured value, and mostly too low."}, "notes": ["The crystal is taken as perfectly ordered, and any mixing of its elements on one kind of site, as in a solid solution, would usually lower the conductivity, and greatly if their masses differ widely.", "The conductivity is a mean over directions, for the perfect lattice as it is at 0 K, whether or not that survives to this temperature.", "The force constants were fitted to the forces in 64 randomly displaced supercells, with Born charges found by perturbation theory with r²SCAN.", "The strongest bonds set the cubic forces' share, which says little of a loosely held atom.", "The carriers' medians are weighted by the heat that each mode carries, and that of the free path needn't be the product of the other two. These medians follow whichever modes still carry the heat, so more scattering can raise them.", "Branches are counted from the lowest at each wavevector.", "The phonons' mesh has 375 wavevectors, and a listed mode's share of the heat is that of all its equivalent wavevectors together. The modes nearest Γ also stand for the longer waves that the mesh misses, so their shares, and those of the lowest frequencies, depend on the mesh.", "Tunnelling between branches is in the conductivity, and is left out of the shares of the heat and of the medians.", "Wavevectors q are in the reciprocal axes of the conventional cell.", "The remaining notes are on the crystal's structure and ground state.", "The gap in r²SCAN is typically 20 to 30% too narrow, by our tests."], "caution": "Some of these results are doubtful; see the notes after them.", "values": {"conductivity_W_per_m_K": 1.5, "conductivity_by_axis_W_per_m_K": {"a": 1.2, "b": 1.2, "c": 2.0}, "isotopically_pure_conductivity_W_per_m_K": 1.5, "conductivity_in_100_nm_grains_W_per_m_K": 1.3, "conductivity_by_axis_within_one_100_nm_grain_W_per_m_K": {"a": 1.1, "b": 1.1, "c": 1.8}, "frequency_below_which_heat_is_carried_in_100_nm_grains_cm-1": {"50%": 64, "90%": 240}, "percent_of_heat_by_the_lowest_three_branches_in_100_nm_grains": 63, "lattice_thermal_diffusivity_mm2_per_s": 0.79, "isochoric_heat_capacity_MJ_per_m3_K": 1.85, "heat_carriers": {"median_free_path_nm": 11, "median_speed_km_per_s": 3.0, "median_lifetime_ps": 3.2, "percent_of_heat_capacity_that_carries_half_the_heat": 0.82}, "frequency_below_which_heat_is_carried_cm-1": {"50%": 57, "90%": 215}, "percent_of_heat_by_frequency_cm-1": {"0 to 50": 45, "50 to 100": 29, "100 to 150": 7, "150 to 200": 9, "200 to 250": 2, "250 to 300": 1, "300 to 350": 1, "350 to 400": 3, "over 400": 3}, "percent_of_heat_by_branch": {"1": 20, "2": 24, "3": 24, "4": 2, "5": 1, "6": 2, "7 to 66": 28}, "modes_that_carry_the_most_heat": [{"branch": 3, "at": "q = (1/5, 0, 0)", "equivalent_wavevectors": 6, "frequency_cm-1": 37, "speed_km_per_s": 5.4, "lifetime_ps": 7.2, "percent_of_heat": 5.3}, {"branch": 3, "at": "q = (0, 0, 1/5)", "equivalent_wavevectors": 2, "frequency_cm-1": 33, "speed_km_per_s": 6.0, "lifetime_ps": 14, "percent_of_heat": 3.3}, {"branch": 2, "at": "q = (1/5, 0, 0)", "equivalent_wavevectors": 6, "frequency_cm-1": 22, "speed_km_per_s": 3.3, "lifetime_ps": 11, "percent_of_heat": 3.0}, {"branch": 3, "at": "q = (1/5, 0, 1/5)", "equivalent_wavevectors": 6, "frequency_cm-1": 46, "speed_km_per_s": 5.0, "lifetime_ps": 5.6, "percent_of_heat": 2.9}, {"branch": 1, "at": "q = (1/5, 0, 0)", "equivalent_wavevectors": 6, "frequency_cm-1": 21, "speed_km_per_s": 3.0, "lifetime_ps": 12, "percent_of_heat": 2.9}, {"branch": 3, "at": "q = (0, 1/5, 1/5)", "equivalent_wavevectors": 6, "frequency_cm-1": 45, "speed_km_per_s": 5.0, "lifetime_ps": 5.3, "percent_of_heat": 2.7}, {"branch": 2, "at": "q = (1/5, 0, 1/5)", "equivalent_wavevectors": 6, "frequency_cm-1": 32, "speed_km_per_s": 3.7, "lifetime_ps": 9.6, "percent_of_heat": 2.7}, {"branch": 2, "at": "q = (0, 1/5, 1/5)", "equivalent_wavevectors": 6, "frequency_cm-1": 32, "speed_km_per_s": 3.6, "lifetime_ps": 9.8, "percent_of_heat": 2.6}], "heat_capacity_weighted_anharmonic_linewidth_percent_of_frequency": 6.3, "cubic_forces_at_classical_thermal_displacements_percent_of_harmonic": 22, "four_phonon_percent_of_heat_carrying_phonons_scattering": 15, "tunnelling_percent_of_conductivity": 28}, "structure": {"cell": {"a": 11.372, "c": 12.855}, "sites": [["Ca", "36f", 0.0219, 0.1667, 0.3822], ["N", "6a", 0, 0, 0.25], ["N", "6b", 0, 0, 0], ["Se", "18e", 0.3741, 0, 0.25]], "relaxed_in": "r²SCAN", "starting_structure": "a guess, made by putting other elements into another crystal's structure, and relaxing or resizing it with learned potentials"}, "ground_state": {"method": "r²SCAN", "program": "dft", "energy_above_hull_meV_per_atom": 0, "magnetic_order": "none"}, "notes_on_the_results": {"notes": ["The conductivity would be 15% higher without four-phonon scattering, and unchanged in the relaxation-time approximation.", "Our own correction for the longest sound waves, which phono3py's mesh samples poorly, gives 10% of the conductivity.", "The grains' walls are taken to scatter every phonon. The conductivity in grains includes 0.41 W/(m K) of tunnelling, which was calculated again with the walls' scattering added to the modes' widths. The values by axis within one grain include tunnelling.", "Tunnelling isn't calculated again for the mean values without four-phonon scattering and with one isotope of each element, but is held at 0.41 W/(m K).", "By the fitted force constants, the lowest optical mode at Γ is 99 cm⁻¹, with 50% of its kinetic energy on Ca and 46% on Se; and the lowest mode of the waves that double the cell, at q = (1/2, 0, 1/2), is 61 cm⁻¹, moving the atoms mostly perpendicular to c, with 51% of its kinetic energy on Ca and 45% on Se. A mode can be low because its atoms are heavy, so these shares needn't show which atom is held most loosely.", "At 600 K its phonons are strongly damped. Heat then also shifts their frequencies, which is left out, and can change the value by a third or more.", "A separate calculation of its harmonic spectrum, by frozen waves, found no imaginary mode at its own wavevectors."]}, "run_times": {"this_property": ["Drawing of randomly displaced supercells: 2 s on 4 vCPUs (AMD EPYC).", "r²SCAN single point, 68 runs: from 11 s (66 atoms, 4 k-points) to 40 s (110 atoms, 4 k-points) on 16 vCPUs, summing to 25 min.", "r²SCAN DFPT permittivity and Born charges with their ground state (22 atoms, 54 k-points, further k-points of its own for the field's response): 52 s on 16 vCPUs (AMD EPYC).", "phono3py and FourPhonon, phonon Boltzmann transport with three-phonon scattering and randomly sampled four-phonon processes, after a fit of force constants to given forces (22 atoms, 375 three-phonon q-points): 5.9 min on 16 vCPUs (AMD EPYC).", "Together these used 8.5 vCPU-hours."]}}